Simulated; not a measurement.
{"formula": "Rb3Pb2CeSe6", "space_group": "C2/m", "property": "electric field gradients and quadrupole couplings", "method": {"name": "r²SCAN+rVV10", "program": "dft", "known_error": "In our tests on 74 crystals, 83 quadrupole couplings of various elements lay typically 10% from the measured ones, and within 25% four times in five, though small ones can be far off."}, "notes": ["The gradients are for atoms at rest. Vzz is the tensor's principal value of largest size. A coupling is the size of eQVzz/h, for the isotope's tabulated quadrupole moment Q (Stone, IAEA, INDC(NDS)-0833, 2021). A site's number counts its element's sites in the structure's order.", "Spin–orbit coupling is left out, which can move the gradients at and beside Pb and Ce. In our tests it moved some heavy elements' by next to nothing, and Bi's in Bi₂Se₃ by over half.", "We haven't compared a gradient at Pb with measurement, so the known error doesn't cover it.", "The remaining notes are on the crystal's structure and ground state.", "r²SCAN leaves the 4f electron of trivalent Ce at the Fermi level, which can make an insulator a metal. A partly filled 4f shell has several states in r²SCAN, and a calculation can end in one that is up to 0.1 eV per atom above the lowest."], "caution": "Some of these results are doubtful; see the notes after them.", "structure": {"cell": {"a": 7.513, "b": 13.004, "c": 8.269, "beta": 107.55}, "sites": [["Rb", "2a", 0, 0, 0], ["Rb", "4g", 0, 0.3268, 0], ["Pb", "4h", 0, 0.1658, 0.5], ["Ce", "2d", 0, 0.5, 0.5], ["Se", "4i", 0.2511, 0, 0.7049], ["Se", "8j", 0.2261, 0.341, 0.7022]], "relaxed_in": "r²SCAN+rVV10", "starting_structure": "a calculated one from the Alexandria database"}, "values": {"sites": {"Rb1": {"Vzz_1e21_V_per_m2": -4.95, "asymmetry": 0.16, "Vzz_axis": "at 41° to its shortest bond (to Se)", "isotope": "87Rb", "quadrupole_coupling_size_MHz": 16.0, "highest_NQR_line_MHz": 8.03}, "Rb2": {"Vzz_1e21_V_per_m2": -4.69, "asymmetry": 0.11, "Vzz_axis": "at 41° to its shortest bond (to Se)", "isotope": "87Rb", "quadrupole_coupling_size_MHz": 15.1, "highest_NQR_line_MHz": 7.58}, "Pb": {"Vzz_1e21_V_per_m2": -0.54, "asymmetry": 0.39}, "Ce": {"Vzz_1e21_V_per_m2": null}, "Se1": {"Vzz_1e21_V_per_m2": -11.1, "asymmetry": 0.17}, "Se2": {"Vzz_1e21_V_per_m2": -11.0, "asymmetry": 0.3}}}, "ground_state": {"method": "r²SCAN+rVV10", "program": "dft", "energy_above_hull_meV_per_atom": 33, "magnetic_order": "none"}, "notes_on_the_results": {"notes": ["In 10²¹ V/m², Vzz comes out as +3.14 (asymmetry 0.16) at Ce. That isn't given as a value, since the f shell may be partly filled, and this calculation can't be relied on for which of its orbitals are filled.", "At Pb, Se1 and Se2, a coarser mesh of k-points may change the gradient by up to a quarter, or by 0.04 × 10²¹ V/m² where it is small.", "The remaining notes are on the crystal's structure and ground state.", "The ground state's Fermi level lies about 0.2 eV below a gap of about 0.7 eV, with 1 hole between them for every 12 atoms."]}, "run_times": {"this_property": ["r²SCAN+rVV10 single point with electric field gradients, 2 runs (12 atoms): 36 s (240 k-points) and 66 s (567 k-points) on 16 vCPUs (Intel Xeon)."]}}